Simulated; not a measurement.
{"material": "Ba₀.₅Sr₀.₅TiO₃/BiAl₀.₇₅Y₀.₂₅O₃ on KTaO₃(001)", "family": "junctions of perovskite oxides", "design": {"substrate": "KTaO3", "face": "001", "first": "Ba0.5Sr0.5TiO3", "second": "BiAl0.75Y0.25O3"}, "junction": "Ba₀.₅Sr₀.₅TiO₃/BiAl₀.₇₅Y₀.₂₅O₃ on KTaO₃(001)", "structure": "perovskite", "substrate": "KTaO₃", "face": "(001)", "method": {"program": "dft", "version": "0.2.0 for most permittivities and relaxations of superlattices", "settings": "PAW at 520 eV. Each layer is relaxed in r²SCAN as a strained bulk crystal. Its band edges are those of a dielectric-dependent hybrid, which is PBE0 with its share of exact exchange set once to the inverse of the layer's electronic permittivity in r²SCAN. r²SCAN adds the shifts from a finer k-mesh and from spin–orbit coupling. The potentials at the atoms of an r²SCAN superlattice line up the two layers, whose middles are held while the interfaces relax, and the barriers are the mean of its two interfaces'."}, "check_against_measurements": {"summary": "The barrier for holes was compared with five measured junctions (Schafranek et al., 2011; Treske et al., 2015; Baniecki et al., 2017; Kim et al., 2019; Hoffmann et al., 2026), which are too few for a verdict. Two of the five are photoemission values that their authors think 0.3 and 0.4 eV too small, and two more junctions were left out since laboratories disagree. Its mean error was 0.58 eV in a value, more than the measured values' mean size of 0.34 eV, and 0.43 eV in a change between two junctions, which beats predicting no change (0.73 eV) only through one of the five. Two barriers calculated as 1.1 eV were measured as 0.16 and 0.30 eV, and one calculated as −0.54 eV as 0.15 eV. HSE06, which hadn't been chosen beforehand, did better on the same five, with 0.37 eV in a value and 0.16 eV in a change. The barrier for electrons did worse than predicting no change, with a mean error of 1.2 eV on six junctions, whose values were derived from valence offsets and gaps, or from tunnelling fits that their authors call underestimates (Kim et al., 2017 and 2019; Cho et al., 2021). Alloys and the gaps are unchecked.", "properties": {"barrier for holes": {"bar": "missed, with too few cases, an error in a change of 0.43 eV, against a bar of 0.35 and 0.73 for predicting no change, and an error in a value of 0.58 eV, against a bar of 0.17", "least_change_taken_as_resolved": "0.75 eV"}}, "failed": {"barrier for electrons": "an error in a change of 0.83 eV, against a bar of 0.13 and 0.27 for predicting no change"}}, "warnings": "An alloy is one small ordered cell, the interfaces are undoped, and the atoms don't vibrate. Whether a layer could be grown, or would relax its strain, separate or take another structure, is untested. Each bulk layer keeps a centre of inversion, so a ferroelectric is calculated unpolarised. The superlattice's free planes can polarise. In five junctions with a titanate, barring their moves in the plane changed the r²SCAN line-up by up to 0.05 eV. Relaxed in the DFT code's r²SCAN, eleven alloys' lattice constants lay from 0.1% below to 0.8% above the interpolated ones, so an alloy's strains can be out by that much. Two B cations in equal amounts are in rock-salt order, whose gap may be far from a random alloy's. The layers share an AO plane at one interface and a BO₂ plane at the other, and the barriers are the mean of the two. Those planes leave no charge even where the cations' valences differ, so any electron gas is left out.", "definitions": "The barrier for electrons is the second layer's conduction edge less the first's, and that for holes is the first's valence edge less the second's. Of the four methods, the last is the result, and the only one that the check against measurements speaks of. The substrate only sets the lattice in the plane. Strain is positive under tension, against a lattice that in an alloy is interpolated linearly between calculated ones.", "barriers_from_the_first_layer_into_the_second_eV": {"r²SCAN": {"electrons": 1.25, "holes": -0.414}, "HSE06": {"electrons": 0.971, "holes": -0.532}, "dielectric-dependent hybrid": {"electrons": 1.062, "holes": -0.421}, "that hybrid with spin–orbit coupling": {"electrons": 0.64, "holes": -0.366}}, "calculated_alignment": "staggered (type II)", "layers": [{"material": "Ba₀.₅Sr₀.₅TiO₃", "is_an_ordered_model_of_an_alloy": true, "strains_along_the_cell_vectors_in_the_plane_percent": [1.02, 1.02], "principal_strains_in_the_plane_percent": [1.02, 1.02], "strain_along_the_growth_percent": -0.69, "mean_bonds_A": {"Ti–O": 1.984}, "mean_B_O_B_angles_degrees": {"in the plane": 178.2, "across the plane": 179.9}, "electronic_permittivity_r2scan": 5.87, "share_of_exact_exchange": 0.17, "orbitals_of_the_edges_r2scan": {"valence": {"O 2p": 1.0}, "conduction": {"Ti 3d": 0.999}}, "gap_eV": {"r²SCAN": 2.15, "HSE06": 3.214, "dielectric-dependent hybrid": 3.233, "that hybrid with spin–orbit coupling": 3.223}, "structure_before_relaxing_A": {"symbols": ["O", "O", "O", "O", "O", "O", "O", "O", "O", "O", "O", "O", "Ti", "Ti", "Ti", "Ti", "Ba", "Sr", "Ba", "Sr"], "cell": [[5.643, 0.0, 0.0], [0.0, 5.643, 0.0], [0.0, 0.0, 7.852024]], "positions": [[1.269675, 1.551825, -0.196296], [4.091175, 1.269675, 0.196296], [1.551825, 4.373325, -0.196296], [4.373325, 4.091175, 0.196296], [0.282157, 0.0, 1.963006], [2.539343, 2.8215, 1.963006], [1.269675, 1.551825, 4.122308], [4.091175, 1.269675, 3.729716], [1.551825, 4.373325, 4.122308], [4.373325, 4.091175, 3.729716], [-0.282157, 0.0, 5.889018], [3.103657, 2.8215, 5.889018], [0.0, 0.0, 0.0], [2.8215, 2.8215, 0.0], [0.0, 0.0, 3.926012], [2.8215, 2.8215, 3.926012], [2.8215, 0.0, 1.963006], [0.0, 2.8215, 1.963006], [2.8215, 0.0, 5.889018], [0.0, 2.8215, 5.889018]]}, "structure_after_relaxing_A": {"symbols": ["O", "O", "O", "O", "O", "O", "O", "O", "O", "O", "O", "O", "Ti", "Ti", "Ti", "Ti", "Ba", "Sr", "Ba", "Sr"], "cell": [[5.643, 0.0, 0.0], [0.0, 5.643, 0.0], [0.0, 0.0, 7.845337]], "positions": [[1.388763, 1.432726, 7.844146], [4.25483, 1.433315, 0.00172], [1.38817, 4.209685, 7.843617], [4.254237, 4.210274, 0.001192], [0.002013, -8.6e-05, 1.961334], [2.818902, 2.821906, 1.961334], [1.388763, 1.432726, 3.92386], [4.25483, 1.433315, 3.920949], [1.38817, 4.209685, 3.924389], [4.254237, 4.210274, 3.921477], [5.640987, 8.6e-05, 5.884003], [2.824098, 2.821094, 5.884003], [0.0, 0.0, 0.0], [2.8215, 2.8215, 0.0], [0.0, 0.0, 3.922669], [2.8215, 2.8215, 3.922669], [2.821608, -0.00012, 1.961334], [0.000484, 2.821853, 1.961334], [2.821392, 0.00012, 5.884003], [-0.000484, 2.821147, 5.884003]]}}, {"material": "BiAl₀.₇₅Y₀.₂₅O₃", "is_an_ordered_model_of_an_alloy": true, "strains_along_the_cell_vectors_in_the_plane_percent": [2.51, 2.51], "principal_strains_in_the_plane_percent": [2.51, 2.51], "strain_along_the_growth_percent": 0.13, "mean_bonds_A": {"Al–O": 1.964, "Y–O": 2.227}, "mean_B_O_B_angles_degrees": {"in the plane": 155.6, "across the plane": 154.0}, "electronic_permittivity_r2scan": 5.42, "share_of_exact_exchange": 0.185, "orbitals_of_the_edges_r2scan": {"valence": {"O 2p": 0.879, "Bi 6s": 0.089, "Bi 6p": 0.025}, "conduction": {"O 2s": 0.122, "O 2p": 0.147, "Y 5s": 0.015, "Y 4d": 0.049, "Bi 6s": 0.009, "Bi 6p": 0.653}}, "gap_eV": {"r²SCAN": 2.987, "HSE06": 3.653, "dielectric-dependent hybrid": 3.874, "that hybrid with spin–orbit coupling": 3.498}, "structure_before_relaxing_A": {"symbols": ["O", "O", "O", "O", "O", "O", "O", "O", "O", "O", "O", "O", "Al", "Al", "Al", "Y", "Bi", "Bi", "Bi", "Bi"], "cell": [[5.643, 0.0, 0.0], [0.0, 5.643, 0.0], [0.0, 0.0, 7.670205]], "positions": [[1.269675, 1.551825, -0.191761], [4.091175, 1.269675, 0.191761], [1.551825, 4.373325, -0.191761], [4.373325, 4.091175, 0.191761], [0.282141, 0.0, 1.917551], [2.539359, 2.8215, 1.917551], [1.269675, 1.551825, 4.026864], [4.091175, 1.269675, 3.643341], [1.551825, 4.373325, 4.026864], [4.373325, 4.091175, 3.643341], [-0.282141, 0.0, 5.752654], [3.103641, 2.8215, 5.752654], [0.0, 0.0, 0.0], [2.8215, 2.8215, 0.0], [0.0, 0.0, 3.835103], [2.8215, 2.8215, 3.835103], [2.8215, 0.0, 1.917551], [0.0, 2.8215, 1.917551], [2.8215, 0.0, 5.752654], [0.0, 2.8215, 5.752654]]}, "structure_after_relaxing_A": {"symbols": ["O", "O", "O", "O", "O", "O", "O", "O", "O", "O", "O", "O", "Al", "Al", "Al", "Y", "Bi", "Bi", "Bi", "Bi"], "cell": [[5.643, 0.0, 0.0], [0.0, 5.643, 0.0], [0.011882, 0.283462, 7.794886]], "positions": [[1.570458, 1.497819, 7.520477], [4.251459, 1.444922, 0.300414], [1.403422, 4.48154, 7.494471], [4.084424, 4.428644, 0.274409], [0.380628, 0.233011, 1.888877], [2.391511, 2.666398, 1.754906], [0.950548, 1.766566, 4.021106], [4.142436, 1.200798, 3.443757], [1.512445, 4.725664, 4.351129], [4.704333, 4.159897, 3.77378], [5.274254, 0.050451, 5.906009], [3.263371, 3.260065, 6.03998], [0.0, 0.0, -0.0], [2.8215, 2.8215, -0.0], [0.005941, 0.141731, 3.897443], [2.827441, 2.963231, 3.897443], [2.901389, 0.251718, 1.691539], [0.051386, 2.470956, 2.03468], [2.753492, 0.031744, 6.103347], [-0.039504, 3.455506, 5.760206]]}}], "superlattice": {"thicknesses_A": {"Ba₀.₅Sr₀.₅TiO₃": 21.6, "BiAl₀.₇₅Y₀.₂₅O₃": 25.3}, "atoms_held": [1, 3, 6, 8, 11, 14, 17, 20, 23, 26, 29, 31, 34, 36, 39, 42, 45, 48, 51, 53, 56, 59, 63, 66, 70, 73, 76, 79, 82, 85, 89, 92, 95, 98, 102, 105, 108, 111, 115, 118], "structure_before_relaxing_A": {"symbols": ["O", "O", "O", "O", "O", "O", "O", "O", "O", "O", "O", "O", "O", "O", "O", "O", "O", "O", "O", "O", "O", "O", "O", "O", "O", "O", "O", "O", "O", "O", "O", "O", "O", "Ti", "Ti", "Ti", "Ti", "Ti", "Ti", "Ti", "Ti", "Ti", "Ti", "Ti", "Ba", "Ba", "Ba", "Sr", "Sr", "Sr", "Ba", "Ba", "Sr", "Sr", "Sr", "O", "O", "O", "O", "O", "O", "O", "O", "O", "O", "O", "O", "O", "O", "O", "O", "O", "O", "O", "O", "O", "O", "O", "O", "O", "O", "O", "O", "O", "O", "O", "O", "O", "O", "O", "O", "O", "O", "O", "Al", "Al", "Al", "Al", "Al", "Al", "Al", "Al", "Al", "Al", "Y", "Y", "Y", "Bi", "Bi", "Bi", "Bi", "Bi", "Bi", "Bi", "Bi", "Bi", "Bi", "Bi", "Bi", "Bi"], "cell": [[5.643, 0.0, 0.0], [0.0, 5.643, 0.0], [0.038616, 0.921252, 46.908056]], "positions": [[1.42738, 2.353978, 46.906865], [1.388763, 1.432726, 7.844146], [1.388763, 1.432726, 15.689483], [4.25483, 1.433315, 7.847057], [4.25483, 1.433315, 15.692394], [1.426786, 5.130937, 46.906336], [1.38817, 4.209685, 7.843617], [1.38817, 4.209685, 15.688954], [4.254237, 4.210274, 7.846529], [4.254237, 4.210274, 15.691866], [0.002013, 5.642914, 1.961334], [5.645013, 5.642914, 9.806671], [5.645013, 5.642914, 17.652008], [2.818902, 2.821906, 1.961334], [2.818902, 2.821906, 9.806671], [2.818902, 2.821906, 17.652008], [1.388763, 1.432726, 3.92386], [1.388763, 1.432726, 11.769197], [1.388763, 1.432726, 19.614534], [4.25483, 1.433315, 3.920949], [4.25483, 1.433315, 11.766286], [4.25483, 1.433315, 19.611623], [1.38817, 4.209685, 3.924389], [1.38817, 4.209685, 11.769726], [1.38817, 4.209685, 19.615063], [4.254237, 4.210274, 3.921477], [4.254237, 4.210274, 11.766814], [4.254237, 4.210274, 19.612151], [5.640987, 5.643086, 5.884003], [5.640987, 5.643086, 13.72934], [2.824098, 2.821094, 5.884003], [2.824098, 2.821094, 13.72934], [2.824098, 2.821094, 21.574677], [-0.0, -0.0, -0.0], [5.643, 5.643, 7.845337], [5.643, 5.643, 15.690674], [2.8215, 2.8215, 7.845337], [2.8215, 2.8215, 15.690674], [5.643, 5.643, 3.922669], [5.643, 5.643, 11.768006], [5.643, 5.643, 19.613343], [2.8215, 2.8215, 3.922669], [2.8215, 2.8215, 11.768006], [2.8215, 2.8215, 19.613343], [2.821608, 5.64288, 1.961334], [2.821608, 5.64288, 9.806671], [2.821608, 5.64288, 17.652008], [5.643484, 2.821853, 1.961334], [5.643484, 2.821853, 9.806671], [5.643484, 2.821853, 17.652008], [2.821392, 5.64312, 5.884003], [2.821392, 5.64312, 13.72934], [5.642516, 2.821147, 5.884003], [5.642516, 2.821147, 13.72934], [5.642516, 2.821147, 21.574677], [1.561547, 1.285222, 23.248989], [1.573429, 1.568684, 31.043875], [1.585311, 1.852146, 38.838761], [4.25443, 1.515787, 23.823812], [4.266312, 1.799249, 31.618698], [4.278194, 2.082711, 39.413584], [4.251459, 1.444922, 0.300414], [1.394511, 4.268943, 23.222983], [1.406393, 4.552405, 31.017869], [1.418275, 4.835867, 38.812755], [4.087395, 4.499509, 23.797807], [4.099277, 4.782971, 31.592693], [4.111159, 5.066433, 39.387579], [4.084424, 4.428644, 0.274409], [0.383599, 5.946876, 25.412275], [0.395481, 6.230338, 33.207161], [0.407363, 0.8708, 41.002047], [2.394482, 2.737263, 25.278304], [2.406364, 3.020725, 33.07319], [2.418246, 3.304187, 40.868076], [0.953519, 1.837431, 27.544504], [0.965401, 2.120893, 35.33939], [0.977283, 2.404355, 43.134276], [4.145407, 1.271663, 26.967155], [4.157289, 1.555125, 34.762041], [4.169171, 1.838587, 42.556927], [1.515416, 4.796529, 27.874527], [1.527298, 5.079991, 35.669413], [1.53918, 5.363453, 43.464299], [4.707304, 4.230762, 27.297178], [4.719186, 4.514224, 35.092064], [4.731068, 4.797686, 42.88695], [5.265343, 5.480854, 21.634521], [5.277225, 5.764316, 29.429407], [5.289107, 6.047778, 37.224293], [5.300989, 6.33124, 45.019179], [3.266342, 3.33093, 29.563378], [3.278224, 3.614392, 37.358264], [3.290106, 3.897854, 45.15315], [5.645971, 5.713865, 23.523398], [5.657853, 5.997327, 31.318284], [5.669735, 6.280789, 39.11317], [2.824471, 2.892365, 23.523398], [2.836353, 3.175827, 31.318284], [2.848235, 3.459289, 39.11317], [2.8215, 2.8215, 0.0], [5.651912, 5.855596, 27.420841], [5.663794, 6.139058, 35.215727], [5.675676, 6.42252, 43.010613], [2.830412, 3.034096, 27.420841], [2.842294, 3.317558, 35.215727], [2.854176, 3.60102, 43.010613], [2.90436, 5.965583, 25.214937], [2.916242, 6.249045, 33.009823], [2.928124, 0.889507, 40.804709], [0.054357, 2.541821, 25.558078], [0.066239, 2.825283, 33.352964], [0.078121, 3.108745, 41.14785], [2.744581, 5.462147, 21.831859], [2.756463, 5.745609, 29.626745], [2.768345, 6.029071, 37.421631], [2.780227, 6.312533, 45.216517], [5.606467, 3.526371, 29.283604], [5.618349, 3.809833, 37.07849], [5.630231, 4.093295, 44.873376]]}, "structure_after_relaxing_A": {"symbols": ["O", "O", "O", "O", "O", "O", "O", "O", "O", "O", "O", "O", "O", "O", "O", "O", "O", "O", "O", "O", "O", "O", "O", "O", "O", "O", "O", "O", "O", "O", "O", "O", "O", "Ti", "Ti", "Ti", "Ti", "Ti", "Ti", "Ti", "Ti", "Ti", "Ti", "Ti", "Ba", "Ba", "Ba", "Sr", "Sr", "Sr", "Ba", "Ba", "Sr", "Sr", "Sr", "O", "O", "O", "O", "O", "O", "O", "O", "O", "O", "O", "O", "O", "O", "O", "O", "O", "O", "O", "O", "O", "O", "O", "O", "O", "O", "O", "O", "O", "O", "O", "O", "O", "O", "O", "O", "O", "O", "O", "Al", "Al", "Al", "Al", "Al", "Al", "Al", "Al", "Al", "Al", "Y", "Y", "Y", "Bi", "Bi", "Bi", "Bi", "Bi", "Bi", "Bi", "Bi", "Bi", "Bi", "Bi", "Bi", "Bi"], "cell": [[5.643, 0.0, 0.0], [0.0, 5.643, 0.0], [0.038616, 0.921252, 46.908056]], "positions": [[1.480352, 2.303721, 46.836397], [1.388763, 1.432726, 7.844146], [1.334135, 1.427681, 15.682511], [4.25483, 1.433315, 7.847057], [4.207295, 1.451656, 15.729015], [1.643543, 5.145157, 46.753985], [1.38817, 4.209685, 7.843617], [1.334997, 4.236257, 15.690489], [4.254237, 4.210274, 7.846529], [4.208028, 4.208609, 15.734286], [0.079406, 5.582964, 1.983042], [5.645013, 5.642914, 9.806671], [0.058818, 5.670518, 17.689773], [2.733797, 2.819736, 1.952284], [2.818902, 2.821906, 9.806671], [2.745165, 2.833339, 17.671661], [1.373774, 1.381983, 3.95383], [1.388763, 1.432726, 11.769197], [1.503301, 1.431245, 19.777027], [4.27573, 1.38664, 3.894465], [4.25483, 1.433315, 11.766286], [4.337626, 1.464594, 19.577922], [1.394091, 4.158096, 3.968883], [1.38817, 4.209685, 11.769726], [1.462858, 4.227524, 19.746887], [4.23242, 4.1632, 3.90513], [4.254237, 4.210274, 11.766814], [4.321048, 4.241152, 19.566121], [5.62575, 5.617464, 5.887901], [5.640987, 5.643086, 13.72934], [2.841291, 2.801901, 5.891169], [2.824098, 2.821094, 13.72934], [3.036608, 2.889663, 21.571888], [5.515353, 0.137782, 0.110634], [5.643, 5.643, 7.845337], [0.091405, 5.65423, 15.69526], [2.8215, 2.8215, 7.845337], [2.914096, 2.831077, 15.732355], [5.639355, 0.114931, 3.960526], [5.643, 5.643, 11.768006], [5.481953, 5.660084, 19.624986], [2.804301, 2.917586, 3.890141], [2.8215, 2.8215, 11.768006], [2.772573, 2.852399, 19.7225], [2.789824, 5.641463, 1.976298], [2.821608, 5.64288, 9.806671], [2.805545, 5.662126, 17.686427], [0.003311, 2.910779, 2.012278], [5.643484, 2.821853, 9.806671], [0.021294, 2.838285, 17.654617], [2.820268, 5.658598, 5.897685], [2.821392, 5.64312, 13.72934], [5.634007, 2.865314, 5.911353], [5.642516, 2.821147, 13.72934], [5.555974, 2.8004, 21.650478], [1.690578, 1.397895, 23.24641], [1.573429, 1.568684, 31.043875], [1.601492, 1.842156, 38.832271], [4.409667, 1.389227, 23.699397], [4.266312, 1.799249, 31.618698], [4.314575, 2.11138, 39.411342], [4.262264, 1.427612, 0.192562], [1.463049, 4.329803, 23.261215], [1.406393, 4.552405, 31.017869], [1.415596, 4.831658, 38.808512], [4.249287, 4.261148, 23.598649], [4.099277, 4.782971, 31.592693], [4.105173, 5.076169, 39.383326], [4.407292, 4.166446, 0.086445], [0.441797, 5.88629, 25.373217], [0.395481, 6.230338, 33.207161], [0.40217, 0.871182, 40.97686], [2.566658, 2.696988, 25.21089], [2.406364, 3.020725, 33.07319], [2.421661, 3.281193, 40.854021], [0.996147, 1.791363, 27.4989], [0.965401, 2.120893, 35.33939], [1.016079, 2.384064, 43.125826], [4.193162, 1.279387, 26.9033], [4.157289, 1.555125, 34.762041], [4.212853, 1.871367, 42.526613], [1.522623, 4.78232, 27.874071], [1.527298, 5.079991, 35.669413], [1.649173, 5.445677, 43.241261], [4.726169, 4.202656, 27.278791], [4.719186, 4.514224, 35.092064], [4.726981, 4.839904, 43.015624], [0.087939, 5.701927, 21.60516], [5.278154, 5.750657, 29.415645], [5.289107, 6.047778, 37.224293], [0.056493, 6.40131, 45.011463], [3.269151, 3.324276, 29.549941], [3.278224, 3.614392, 37.358264], [3.220102, 3.714038, 45.155402], [5.570657, 5.521017, 23.536478], [5.657853, 5.997327, 31.318284], [5.657138, 6.290135, 39.098935], [2.828697, 3.034376, 23.417673], [2.836353, 3.175827, 31.318284], [2.858592, 3.473191, 39.109542], [2.824572, 2.785129, 0.066715], [0.02583, 5.830363, 27.404127], [5.663794, 6.139058, 35.215727], [0.069439, 6.403117, 42.905518], [2.809636, 3.041012, 27.385098], [2.842294, 3.317558, 35.215727], [2.832982, 3.633022, 42.998261], [2.795244, 6.063825, 25.062953], [2.916242, 6.249045, 33.009823], [2.891234, 0.920749, 40.810997], [5.580512, 2.484035, 25.532154], [0.066239, 2.825283, 33.352964], [0.047147, 3.116826, 41.15725], [2.330793, 5.67921, 21.623216], [2.741567, 5.743213, 29.622658], [2.768345, 6.029071, 37.421631], [2.319767, 6.46232, 45.107895], [5.591408, 3.516869, 29.273626], [5.618349, 3.809833, 37.07849], [5.400832, 4.091862, 45.059077]]}}, "run_times": ["r²SCAN relaxation of a strained layer in the DFT code, 4 runs (20 atoms): 22 to 167 s each on 16 vCPUs (AMD EPYC, Intel Xeon).", "r²SCAN bands and permittivity of a strained layer in the DFT code, 2 runs (20 atoms): 64 to 78 s each on 16 vCPUs (AMD EPYC).", "r²SCAN, HSE06, dielectric-dependent hybrid and spin–orbit levels of a strained layer in the DFT code, 2 runs (20 atoms): 167 to 216 s each on 16 vCPUs (Intel Xeon).", "r²SCAN relaxation of the superlattice (120 atoms): 561 s on 16 vCPUs (Intel Xeon).", "r²SCAN relaxation of the superlattice (120 atoms): 248 s on 16 vCPUs (Intel Xeon)."]}